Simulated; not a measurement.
{"formula": "La6GeAs2S3", "space_group": "C2/m", "property": "plasma frequency and Fermi velocity", "method": {"name": "r²SCAN+rVV10", "program": "The DFT code and BoltzTraP2 26.3.1", "known_error": "In our tests on 28 metals, its plasma frequencies missed the measured ones by 13% in the median and were mostly too high, most of all in the magnets Fe and FeSn, at 1.7 and 2.6 times the measured."}, "notes": ["BoltzTraP2 interpolated the bands from 457 irreducible k-points. The sums over the Fermi surface are at 300 K, without spin–orbit coupling. The plasma frequency is Drude's, unscreened. All electrons are taken to have one mean free path λ, which isn't calculated. Correlations that make electrons heavier are left out."], "values": {"plasma_frequency_eV": 3.47, "rms_fermi_velocity_1e5_m_per_s": 6.34, "resistivity_times_mean_free_path_1e-16_ohm_m2": 27.0, "lowest_plasma_frequency_eV": 3.34, "highest_plasma_frequency_eV": 3.56, "resistivity_times_mean_free_path_along_best_axis_1e-16_ohm_m2": 26.4, "resistivity_times_mean_free_path_along_worst_axis_1e-16_ohm_m2": 27.5}, "structure": {"cell": {"a": 18.593, "b": 4.29, "c": 8.523, "beta": 102.63}, "sites": [["La", "4i", 0.166, 0, 0.0817], ["La", "4i", 0.1662, 0, 0.584], ["La", "4i", 0.4996, 0, 0.2491], ["Ge", "2a", 0, 0, 0], ["As", "4i", 0.3324, 0, 0.6649], ["S", "2c", 0, 0, 0.5], ["S", "4i", 0.3326, 0, 0.1677]], "relaxed_in": "r²SCAN+rVV10", "starting_structure": "a calculated one from the Alexandria database"}, "ground_state": {"method": "r²SCAN+rVV10", "program": "dft", "energy_above_hull_meV_per_atom": 12, "magnetic_order": "none"}, "notes_on_the_results": {"notes": ["The plasma frequency is 3.56 eV at 4° from the normal to the bc plane, 3.49 at 4° from c and 3.34 along b, with a root mean square of 3.47. On their own k-mesh, these sums have 0.32 states per eV and atom at the Fermi level.", "The resistivity times λ is 26.4 × 10⁻¹⁶ Ω m² at 9° from [101], 27.3 along b and 27.5 at 22° from c, with a harmonic mean of 27.0."]}, "run_times": {"this_property": ["r²SCAN+rVV10 single point with band energies, 5 runs (12 atoms, 162 k-points): from 19 s (bands at 69 k-points) to 39 s (bands at 320 k-points) on 16 vCPUs (AMD EPYC), summing to 2.5 min.", "BoltzTraP2, band interpolation and Boltzmann transport, 3 runs (12 atoms, 4 bands): from 4 s (69 irreducible k-points) to 5 s (457 irreducible k-points) on 4 vCPUs (AMD EPYC), summing to 14 s.", "Together these used 41 vCPU-minutes."]}}